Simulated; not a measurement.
{"formula": "Rb2Np(PO4)2", "space_group": "P-3", "property": "magnetic ground state among collinear orders", "method": {"name": "r²SCAN", "program": "dft", "known_error": "On compounds of Ce, Yb and the actinides in our tests, it told rightly whether a magnet has a net moment or is an antiferromagnet in 29 of 41, and gave moments to 30 of 43 that have no magnetic order."}, "notes": ["The moments are spins alone, and a site's is that within a sphere whose radius is about 0.4 of its atom's shortest bond.", "The values with spin–orbit coupling rest on a further run, with no atom moved and the spins started along c. All the others leave it out. A small change in an actinide's spin doesn't show that the coupling matters little.", "A partly filled 5f shell has several states in r²SCAN, and a calculation can end in one that is up to 0.1 eV per atom above the lowest, with another gap and another ranking of the magnetic orders.", "The moments on neptunium are the spins alone, without the orbital moment, which opposes the spin and is usually as large or larger. The real moments on neptunium, and their order, may be quite different, or they may vanish.", "r²SCAN puts the filled 5f levels of neptunium too high and the empty ones too low, so the real gap may be much wider than r²SCAN's, as it was by 1.5 to 2 eV in our tests of three dioxides.", "With spin–orbit coupling a gap in r²SCAN is usually too narrow, so it needn't be nearer the real one than the gap without."], "caution": "Some of these results are doubtful; see the notes after them.", "values": {"magnetic_order": "antiferromagnetic", "kind_of_order_is_decided_in_this_method": false, "net_moment_μB_per_formula_unit": 0.0, "site_moments_μB": {"Np": [2.63, -2.63]}, "with_spin_orbit": {"sizes_of_spin_moments_μB": {"Np": 2.5}}, "without_it_on_the_same_k_points": {"sizes_of_spin_moments_μB": {"Np": 2.63}}, "list_of_orders_from_another_structure_or_filling": [{"order": "the ground state's order (spins opposed in 2/3 of the Np–Np pairs at 5.31 Å and none at 9.63 Å)", "energy_meV_per_magnetic_atom": -644}, {"order": "spins opposed in 2/3 of the Np–Np pairs at 5.31 Å and all at 9.63 Å", "energy_meV_per_magnetic_atom": -644}, {"order": "parallel spins", "energy_meV_per_magnetic_atom": 0}, {"order": "spins opposed in none of the Np–Np pairs at 5.31 Å and all at 9.63 Å", "energy_meV_per_magnetic_atom": 0.0}]}, "structure": {"cell": {"a": 5.327, "c": 9.593}, "sites": [["Rb", "2d", "1/3", "2/3", 0.3543], ["Np", "1a", 0, 0, 0], ["P", "2d", "1/3", "2/3", 0.8044], ["O", "2d", "1/3", "2/3", 0.6467], ["O", "6g", 0.0866, 0.3733, 0.8608]], "relaxed_in": "r²SCAN", "starting_structure": "a guess, made by putting other elements into another crystal's structure, and relaxing or resizing it with learned potentials"}, "ground_state": {"method": "r²SCAN", "program": "dft", "energy_above_hull_meV_per_atom": 0}, "notes_on_the_results": {"notes": ["By their coarse meshes of k-points, the list's energies can be several meV off.", "The magnetic order is undecided, since the states that were compared may fill their orbitals differently. The values are for the one that ends lowest. Spins are opposed in 2/3 of the Np–Np pairs at 5.33 Å. The spins form alternating (100) layers, 4.6 Å apart.", "This is the lowest state found from seven collinear starts. The list's distances and energies, per Np, are from rougher runs with fewer k-points, on the structure to which parallel spins first relaxed. With the full k-points, this state lies 34 meV per Np below parallel spins. The list leaves out the state without moments, which lies at +1861. In the list, the states at 0 and 0.0 are metals.", "The starting structure's symmetry leaves electrons in a partly filled degenerate level, which this order's lower symmetry splits. Parallel spins weren't found with it split alike, so the difference between the two isn't a coupling of spins alone.", "Spin–orbit coupling, which the search of orders leaves out, splits an f shell's levels by itself, so the real crystal may gain nothing by distorting.", "The list is from before parallel spins gained 613 meV per Np, so its differences hold much of that gain, and aren't couplings of the spins."]}}